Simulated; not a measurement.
{"formula": "Sc6PdP2Se3", "space_group": "C2/m", "property": "relaxed structure and formation energy", "method": {"name": "r²SCAN", "program": "dft", "known_error": "On compounds other than oxides and halides in our tests, it missed measured formation enthalpies by 0.06 eV per atom and volumes by 1.6% on average. Its competing phases and elements may have used any of our builds. Put on one zero, their energies agreed within 0.13 meV per atom in nine of ten, but about one magnetic run in fifty ended in another state."}, "notes": ["A learned potential took the relaxation's first steps, and DFT finished it. No distortion of lower symmetry was looked for, except any that an order of spins or orbitals brings, so the crystal may be unstable against one.", "The hull is built from a list of measured and predicted phases of these elements, in the same method. Most of those were relaxed by a learned potential and then loosely by DFT, which in a few left the potential's cell as it was.", "In our tests the cohesive energies of 22 transition metals missed by 0.4 eV per atom on average, and a compound carries its elements' errors in proportion.", "The states at the Fermi level are averaged over about 0.1 eV.", "A label such as Sc1 counts that element's sites, in the structure's order.", "Our list of phases has no other structure of this formula, so none was compared."], "structure": {"cell": {"a": 16.749, "b": 3.788, "c": 7.718, "beta": 103.64}, "sites": [["Sc", "4i", 0.1676, 0, 0.0996], ["Sc", "4i", 0.1728, 0, 0.5715], ["Sc", "4i", 0.4944, 0, 0.7533], ["Pd", "2a", 0, 0, 0], ["P", "4i", 0.3331, 0, 0.6657], ["Se", "2c", 0, 0, 0.5], ["Se", "4i", 0.3338, 0, 0.1675]], "relaxed_in": "r²SCAN", "before_relaxation": {"source": "a calculated one from the Alexandria database", "space_group": "C2/m", "cell": {"a": 16.754, "b": 3.798, "c": 7.738, "beta": 103.55}, "sites": [["Sc", "4i", 0.169, 0, 0.1023], ["Sc", "4i", 0.1728, 0, 0.5715], ["Sc", "4i", 0.4938, 0, 0.7501], ["Pd", "2a", 0, 0, 0], ["P", "4i", 0.333, 0, 0.6653], ["Se", "2c", 0, 0, 0.5], ["Se", "4i", 0.3347, 0, 0.167]]}}, "values": {"formation_energy_eV_per_atom": -1.622, "energy_above_hull_meV_per_atom": 77, "cohesive_energy_eV_per_atom": 5.17, "band_gap_eV": 0.0, "states_at_fermi_level_per_eV_per_atom": 0.51, "unenhanced_sommerfeld_coefficient_mJ_per_K2_per_mol_of_atoms": 1.2, "density_g_per_cm3": 4.71, "volume_Å3_per_atom": 19.83, "magnetic_order": "none", "dimensions_of_bonding": 3, "is_polar": false, "nearest_neighbours_Å": {"Sc–P": 2.61, "Sc–Pd": 2.67, "Sc–Se": 2.71}, "neighbours": {"Sc1": "2 P at 2.62 Å, 3 Se (1 at 2.71 and 2 at 2.80 Å), 1 Pd at 2.73 Å and 7 Sc at 3.62 to 3.79 Å", "Sc2": "3 P (1 at 2.61 and 2 at 2.62 Å), 3 Se (2 at 2.79 and 1 at 2.81 Å) and 3 Sc (2 at 3.58 and 1 at 3.62 Å) [ScP₃Se₃ octahedron, angles 86 to 94°]", "Sc3": "1 P at 2.62 Å, 2 Pd at 2.67 Å and 3 Se (2 at 2.74 and 1 at 2.80 Å) [ScPSe₃, with angles of 87, 91 and 178°]", "Pd": "6 Sc (4 at 2.67 and 2 at 2.73 Å) [octahedron, angles 86 to 94°]", "P": "6 Sc (1 at 2.61 and 5 at 2.62 Å)", "Se1 and Se2": "6 Sc at 2.71 to 2.81 Å"}, "shortest_distances_of_other_pairs_Å": {"Pd–Pd": 3.79}, "lowest_mixture_of_other_formulas": [{"formula": "Sc2PSe", "space_group": "P6_3/mmc", "share_of_atoms": 0.583, "formation_energy_eV_per_atom": -1.861, "structure_is_by_analogy": true}, {"formula": "Sc6PSe5", "space_group": "C2/m", "share_of_atoms": 0.25, "formation_energy_eV_per_atom": -1.851, "structure_is_from": "Alexandria"}, {"formula": "ScPd", "space_group": "Pm-3m", "share_of_atoms": 0.167, "formation_energy_eV_per_atom": -0.908, "structure_is_from": "the Materials Project"}], "energy_above_that_mixture_meV_per_atom": 77}, "notes_on_the_results": {"notes": ["Through its 2 P and 3 Se, Sc1 shares edges with 8 Sc, and corners with 9 Sc (Sc–P/Se–Sc 89 to 179°). Through its 3 P and 3 Se, Sc2 shares edges with 12 Sc, and corners with 6 Sc (Sc–P/Se–Sc 177 to 180°). Through its 1 P and 3 Se, Sc3 shares edges with 5 Sc, and corners with 10 Sc (Sc–P/Se–Sc 87 to 180°). That count leaves out Pd.", "The formation energy is relative to hcp Sc (ferromagnetic in r²SCAN, unlike the real metal; the moments lower that metal by about 40 meV per Sc atom), fcc Pd (ferromagnetic in r²SCAN, unlike the real metal; the moments lower that metal by about 10 meV per Pd atom), black P (measured enthalpies usually start from red P or else from white P, which lies higher) and trigonal Se.", "No lower state came from starting with parallel or opposed spins."]}, "run_times": {"relaxation_and_ground_state": ["The learned potential PET-MAD, first guess at the structure, which DFT may not use (12 atoms): 14 s on 4 vCPUs (AMD EPYC).", "r²SCAN single point, 4 runs (12 atoms): from 23 s (135 k-points, light settings) to 31 s (192 k-points, light settings) on 4 vCPUs (Intel Xeon), summing to 1.8 min.", "r²SCAN single point, 9 runs: from 10 s (12 atoms, 135 k-points, spin-polarised, light settings) to 61 s (24 atoms, 96 k-points, spin-polarised, light settings) on 16 vCPUs, summing to 3.7 min.", "r²SCAN relaxation (12 atoms, 160 k-points, 5 steps): 35 s on 16 vCPUs (Intel Xeon).", "r²SCAN single point with band energies (12 atoms, 192 k-points, bands at 282 k-points): 27 s on 16 vCPUs (Intel Xeon).", "Together these used 83 vCPU-minutes."]}}